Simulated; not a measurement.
{"formula": "BaYb2CuO5", "space_group": "Pnma", "property": "Bader charges", "method": {"name": "r²SCAN+U (U = 3 eV on Cu), with Bader's analysis of the density", "program": "our DFT code", "known_error": "In our tests on over 100 crystals, our DFT code's and VASP's mean charges of an element differed by 0.01 e in the median, and by about 0.3 e at most, in perchlorates, where our DFT code's match a calculation with all the electrons."}, "notes": ["Sites are numbered by element in the order of the structure's list, and are given only where an element's atoms differ by 0.05 e or more.", "A Bader charge is not an oxidation state: in a salt it's usually smaller, and in an alloy it also counts how the atoms share the space.", "Our own script averages the atoms' charges, and gives any maximum of the density on a bond between two like atoms of a non-metal or metalloid to those atoms.", "The values leave out spin–orbit coupling.", "The remaining notes are on the crystal's structure and ground state.", "r²SCAN binds trivalent Yb too weakly, by about 0.6 eV for each Yb atom beyond its usual error, and divalent YbCl₂ by 0.4, in our tests against measurement. It also puts Yb's filled 4f levels too high, which narrows the gap of a compound of divalent Yb or closes it.", "Beside the open 4f shell of trivalent Ce, Eu or Yb, the gap in r²SCAN+U usually opens at the 4f levels, and was 4 to 8 times too narrow in our tests on five oxides.", "r²SCAN+U can choose the wrong magnetic order, or give one to a crystal that really has none."], "caution": "Some of these results are doubtful; see the notes after them.", "structure": {"cell": {"a": 12.041, "b": 5.602, "c": 7.069}, "sites": [["Ba", "4c", 0.0961, 0.25, 0.0703], ["Yb", "4c", 0.2126, 0.25, 0.6165], ["Yb", "4c", 0.4263, 0.25, 0.8971], ["Cu", "4c", 0.34, 0.25, 0.2852], ["O", "4c", 0.3992, 0.25, 0.5844], ["O", "8d", 0.0679, 0.5049, 0.6626], ["O", "8d", 0.228, 0.0026, 0.359]], "relaxed_in": "r²SCAN+U (U = 3 eV on Cu)", "starting_structure": "a measured one from the Crystallography Open Database"}, "values": {"mean_charges_e": null}, "ground_state": {"method": "r²SCAN+U", "program": "our DFT code", "energy_above_hull_meV_per_atom": 0, "magnetic_order": "antiferromagnetic"}, "notes_on_the_results": {"notes": ["A run for this analysis departs from the ground state's: a moment differs by 1.85 μB. So one of the two isn't converged, or they are in different states. For that reason its figures, which follow, don't count as the crystal's values.", "Bader charges, in e, as each element's mean: Ba +1.54, Yb +2.11, Cu +1.07 and O −1.37.", "Where an element's atoms differ, their charges by site are: O1 −1.41, O2 −1.35 and O3 −1.36.", "The atoms' regions have mean volumes, in Å³, of: Ba 22.2, Yb 11.8, Cu 9.6 and O 12.7.", "The remaining notes are on the crystal's structure and ground state.", "One compound that might be among its lowest competing phases, Ba₄YbCu₃O₉ (from the Materials Project, space group Pm-3n, with 34 atoms in its primitive cell), went uncalculated, so the energy above the hull may be too low."]}, "run_times": {"this_property": ["Our DFT code, r²SCAN+U single point with Bader charges, with its SCF unconverged (72 atoms, 48 k-points, spin-polarised): 20 min on 16 vCPUs (AMD EPYC).", "Our DFT code, r²SCAN+U single point with Bader charges (72 atoms, 48 k-points, spin-polarised): 69 min on 32 vCPUs (Intel Xeon).", "Together these used 42 vCPU-hours."]}}